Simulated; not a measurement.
{"formula": "Zn4MnSe5", "space_group": "P3m1", "property": "orbital make-up of the electronic states", "method": {"name": "r²SCAN, with Löwdin's projections of the states", "program": "our DFT code", "known_error": "In our tests on 61 crystals, our DFT code and VASP agreed within 0.05 eV on a centre and 1 point on a share nine times in ten, but another choice of orbitals often changes a share by 10 to 60% of itself, and typically moves a centre by 0.1 eV, or by 0.3 for an early metal's d and 0.7 for a metal's p."}, "notes": ["Our DFT code projects the states on free atoms' orbitals, made orthogonal by Löwdin's method, and our own script averages over energy, so counts and shares are approximate.", "A shell's centre is the mean energy of the middle 80% of its filled states, over all its element's atoms, and its marks are the means around their 10% and 90% points. Its count includes its share of the bonds, so a formally empty shell has one too.", "In our tests against measurement (in arXiv:1505.05245 and arXiv:2007.11150), r²SCAN put the d states of Zn and Cd 1.6 to 3.2 eV too high.", "Energies are from the valence-band top, and states are counted down to −12 eV, or −17 for Zn 3d and Se 4p. A shell may have gaps between its marks, so its centre is a mean and needn't be a level. Weight in a distant band can pull a mark far out, and the centre too.", "The shares of the highest filled and the lowest empty state are means over any states that are degenerate with them. Those within 0.3 eV can differ, since a flatter band nearby can outweigh that state.", "These states are calculated without spin–orbit coupling, which would split Se 4p.", "The remaining notes are on the crystal's structure and ground state.", "A non-collinear magnetic order, of which none was calculated, may be lower.", "r²SCAN can choose the wrong magnetic order, or give one to a crystal that really has none."], "caution": "Some of these results are doubtful; see the notes after them.", "structure": {"cell": {"a": 4.018, "c": 33.198}, "sites": [["Zn", "1a", 0, 0, 0], ["Zn", "1a", 0, 0, 0.1973], ["Zn", "1a", 0, 0, 0.3947], ["Zn", "1a", 0, 0, 0.5921], ["Zn", "1a", 0, 0, 0.7961], ["Zn", "1b", "1/3", "2/3", 0.0986], ["Zn", "1b", "1/3", "2/3", 0.296], ["Zn", "1b", "1/3", "2/3", 0.4935], ["Mn", "1b", "1/3", "2/3", 0.6936], ["Mn", "1b", "1/3", "2/3", 0.8975], ["Se", "1a", 0, 0, 0.1232], ["Se", "1a", 0, 0, 0.3206], ["Se", "1a", 0, 0, 0.518], ["Se", "1a", 0, 0, 0.7221], ["Se", "1a", 0, 0, 0.926], ["Se", "1b", "1/3", "2/3", 0.0245], ["Se", "1b", "1/3", "2/3", 0.2219], ["Se", "1b", "1/3", "2/3", 0.4193], ["Se", "1b", "1/3", "2/3", 0.6172], ["Se", "1b", "1/3", "2/3", 0.8211]], "relaxed_in": "r²SCAN", "starting_structure": "a calculated one from the Alexandria database"}, "values": {"filled_shells": {"Zn 3d": {"electrons_per_atom": 10.0, "centre_eV": -6.77, "lower_mark_eV": -7.0, "upper_mark_eV": -6.3}, "Mn 3d": {"electrons_per_atom": 5.3, "centre_eV": -2.75, "lower_mark_eV": -4.0, "upper_mark_eV": -1.0}, "Se 4p": {"electrons_per_atom": 5.2, "centre_eV": -2.83, "lower_mark_eV": -5.5, "upper_mark_eV": -1.1}}, "shares_within_0.3_eV_of_the_valence_band_top_percent": {"Se 4p": 65, "Mn 3d": 31, "Zn 3d": 1, "the rest": 3}, "shares_within_0.3_eV_of_the_conduction_band_bottom_percent": {"Se 4p": 7, "Mn 3d": 4, "the rest": 89}, "shares_of_the_highest_filled_state_percent": {"Se 4p": 67, "Mn 3d": 30, "Zn 3d": 1, "the rest": 2}, "shares_of_the_lowest_empty_state_percent": {"Se 4p": 2, "Mn 3d": 1, "the rest": 97}}, "ground_state": {"method": "r²SCAN", "program": "our DFT code", "energy_above_hull_meV_per_atom": 9, "magnetic_order": "antiferromagnetic"}, "notes_on_the_results": {"notes": ["The rest of the states lies in shells that aren't named, such as most elements' outer s, or in no orbital, as between the atoms. At the conduction-band bottom it is so large that the named shells are a poor description. Most metals' empty p shells aren't projected on, so their neighbours' counts and shares take in part of that weight.", "The remaining notes are on the crystal's structure and ground state.", "In its magnetic order, a distortion shifts atoms by up to 0.01 Å, which is averaged out in the structure that is given.", "Without a U, the gap in r²SCAN of a compound with moments on an open d shell can be several times too narrow."]}, "run_times": {"this_property": ["Our DFT code, r²SCAN single point with density of states (40 atoms, 72 k-points, 336-point k-mesh for the density of states, spin-polarised): 20 min on 16 vCPUs (AMD EPYC)."]}}